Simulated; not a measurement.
{"formula": "AgPSe3", "space_group": "C2/m", "property": "quasiparticle band gap", "method": {"name": "G₀W₀ from r²SCAN with the DFT code's correction for the incomplete basis, without phonons or spin–orbit coupling, but for the values that name the coupling", "program": "The DFT code, with the basis correction from", "known_error": "In our tests on 29 compounds of Ag, G₀W₀ from r²SCAN with the basis correction and the self-energy's diagonal alone missed 16 measured band gaps by 0.2 eV on average (by 7% in the median) and by 0.4 at worst, and was too wide in 4 and too narrow in 12. It lay from 0.27 eV below to 0.70 eV above the 13 measured optical gaps, which excitons can lower, and differed from them by 9% in the median. Spin–orbit coupling was included in those tests."}, "notes": ["For the gap with spin–orbit coupling, each band edge is moved as the coupling moves it in r²SCAN.", "Coordinates of k are in the reciprocal axes of the conventional cell."], "structure": {"cell": {"a": 12.088, "b": 7.108, "c": 6.92, "beta": 127.87}, "sites": [["Ag", "4g", 0, 0.2142, 0], ["P", "4i", 0.1586, 0, 0.7263], ["Se", "4h", 0, 0.2378, 0.5], ["Se", "4i", 0.2187, 0, 0.0979], ["Se", "4i", 0.3235, 0, 0.6895]], "relaxed_in": "r²SCAN+rVV10", "starting_structure": "a calculated one, made by putting other elements into a structure from the Materials Project or the Crystallography Open Database and relaxing it with the learned potential PET-OMat"}, "values": {"band_gap_eV": 1.7, "gap_type": "indirect", "valence_top_at": "near k = (0.05, 0.19, 0.24)", "conduction_bottom_at": "near k = (0.71, 0, −0.23)", "least_direct_gap_eV": 1.89, "least_direct_gap_at": "near k = (0, 0.33, 0.22)", "numerical_error_eV": 0.25, "quasiparticle_weight_at_valence_top": 0.75, "quasiparticle_weight_at_conduction_bottom": 0.75, "gap_between_the_same_states_in_r²SCAN_eV": 0.99, "gap_between_the_same_states_with_bare_exchange_eV": 7.2, "band_gap_with_spin_orbit_eV": 1.7, "least_direct_gap_with_spin_orbit_eV": 1.89}, "ground_state": {"method": "r²SCAN+rVV10", "program": "dft", "energy_above_hull_meV_per_atom": 15, "band_gap_eV": 0.98, "magnetic_order": "none"}, "notes_on_the_results": {"notes": ["G₀W₀ starts from r²SCAN without rVV10, whose gap on this structure is 0.99 eV.", "On 32 k-points, with the screening and the empty bands cut off at 100 eV, G₀W₀'s gap is an unconverged 1.50 eV between the final edge states. Extrapolating the mesh, from 8 and 32 points, changes that by +0.02 eV. The DFT code's own correction for the incomplete basis, taken from two further runs on that finer mesh, one without it and one with it and with the program's own choice of bands and screening cutoff, changes it by +0.18 eV. An edge lies between the mesh's points, where the correction is interpolated. The numerical error is about ±0.25 eV, mostly from the basis. The basis's share of that error isn't measured for this crystal, but is taken as 40% of the correction, and at least 0.25 eV.", "The compact d levels of Ag converge very slowly with the basis in GW, so where they form a band edge, the gap rests on the DFT code's correction for that basis, and may be off by a few tenths of an eV.", "Spin–orbit coupling changes r²SCAN's gap by under 0.02 eV.", "As is usual, this G₀W₀ takes only the self-energy's diagonal, and linearises the quasiparticle equation. The weights Z are from the runs without the basis correction.", "The DFT code gives the quasiparticle levels and their correction for the basis, and our own scripts extrapolate them in k-points and interpolate them onto a denser mesh of k-points."]}, "run_times": {"this_property": ["G₀W₀@r²SCAN quasiparticle energies with their ground state (10 atoms, 2×2×2 k-mesh, 605 bands, 100 eV screening cutoff): 21 s on 4 vCPUs (Intel Xeon).", "G₀W₀@r²SCAN quasiparticle energies with their ground state (10 atoms, 32 k-points, 605 bands, 100 eV screening cutoff): 27 s on 16 vCPUs (Intel Xeon).", "r²SCAN+rVV10 single point with band energies, 2 runs (10 atoms, 48 k-points): 15 s (bands at 10 k-points) and 20 s (bands at 5 k-points) on 4 vCPUs (Intel Xeon).", "G₀W₀@r²SCAN quasiparticle energies without the basis correction, with their ground state (10 atoms, 32 k-points, 605 bands, 100 eV screening cutoff): 3.3 min on 4 vCPUs (Intel Xeon).", "G₀W₀@r²SCAN quasiparticle energies with the basis correction, with their ground state (10 atoms, 32 k-points, 386 bands, 100 eV screening cutoff): 3.2 min on 4 vCPUs (Intel Xeon).", "r²SCAN single point, 2 runs (10 atoms): 8 s (48 k-points) and 17 s (189 k-points) on 4 vCPUs (AMD EPYC).", "r²SCAN single point with band energies, 3 runs (10 atoms, 48 k-points): from 14 s (bands at 30 k-points) to 19 s (bands at 70 k-points) on 4 vCPUs (AMD EPYC), summing to 48 s.", "r²SCAN+SOC single point with band energies (10 atoms, 48 k-points, with a search for the band edges over many further k-points): 53 s on 16 vCPUs (Intel Xeon).", "r²SCAN single point with band energies (10 atoms, 48 k-points, bands at 5 k-points): 14 s on 4 vCPUs (Intel Xeon).", "Together these used 57 vCPU-minutes."]}}